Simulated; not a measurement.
{"step": "Ni(CH3N(CH3)CHCH(CH3)O)(dmap)* → Ni(dmap)* + CH3N(CH3)CHCH(CH3)O*", "abbreviations": {"dmap": "1-dimethylamino-2-propoxide, C5H12NO"}, "face": "NiSi(111)", "about": "Part of a network of reactions for the thermal atomic layer deposition of NiSi on itself. The slab was cut from the crystal at rev-vdW-DF2's lattice (a = 5.156, b = 3.364, c = 5.600 Å), and is 8.2 Å thick, with its lowest 57% of atoms held and Ni and Si outermost. In rev-vdW-DF2 it had the lowest surface energy, by only 1 to 3%, of 39 endings of 9 low-index faces that aren't polar, each in its smallest cell, at chemical potentials midway between those of the film's equilibria with its two neighbouring solids. In rev-vdW-DF2's tests of this slab with Cl, CO and an adatom, a finer k-mesh than the energies' moved an energy of adsorption by up to 0.01 eV (0.8%), a wider cell (where the site was the same) by 0.009 eV (0.7%), and more held layers by 0.03 eV (2.3%), where the percentages are of those energies' mean size.", "method": "Plane-wave PAW DFT in our DFT code. rev-vdW-DF2 made the structures and vibrations, from starts that learned potentials proposed, and r²SCAN+rVV10, optB88-vdW and RPBE are single points on those structures. optB88-vdW is close kin to rev-vdW-DF2, so their agreement shows little, and RPBE has no dispersion, so it binds large fragments too weakly. A star marks what is adsorbed. Each fragment is alone in its cell on a clean face, where a film that grows is crowded and rough. Energies are electronic, with no zero-point energy unless they say so. The slab is Ni56Si64, with its lowest 68 atoms held, in a cell of 1.54 nm² by 25 Å, with a dipole correction. Its k-mesh is 2×2 shifted for structures and 3×3 shifted for energies, which are extrapolated from a Gaussian smearing of 0.2 eV. Each energy had a search for lower electronic states. rev-vdW-DF2's also tested for a magnet, and the other methods have spin only where it found one. Wavenumbers are with the slab held still, so by the reduced mass the stretch of a bond to one of its atoms is too low, by up to about half where that atom is much the lighter. Reactants and products are each at their lowest found, and apart, from runs that aren't among those timed here. Atoms count as bonded within 1.22 times the sum of their covalent radii plus 0.1 Å, and hollows of different stacking aren't told apart.", "search": "The learned potential PET-MAD began 32 scans, and refined the lowest, which it also tried at 24 other places. Another learned potential climbed from 32 copies of the lowest tops. DFT tried 1 of the lowest paths, and a lower one may exist. Moves between sites and conformers are taken to be faster than the step. One calculator jumped between all these structures, which is the likely cause of any warning on its trajectory's energy.", "known_errors": ["Against 15 barriers of small molecules on Ru, Rh, Ir and NiAl, derived from measurements (three are those of functionals that match molecular beams, one of them RPBE), the mean absolute error was 0.41 eV (46% of the mean size) in rev-vdW-DF2, 0.50 (55%) in r²SCAN+rVV10, 0.35 (39%) in optB88-vdW and 0.16 (18%) in RPBE. On average rev-vdW-DF2 put the 7 from the gas 0.56 eV (77%) too low, the 5 splittings on the surface 0.29 eV (31%) too low and the 3 recombinations 0.28 eV (22%) too high. In rev-vdW-DF2, 29 differences between them of over 0.2 eV (0.87 on average) were 58% off, and 86% had the right sign. So rev-vdW-DF2 missed our pass mark (0.2 eV and 25%, with differences under 50% off and 85% right in sign). RPBE met it. Trends between faces are barely tested. No measured case had a halogen, a precursor or a large ligand, or was on Mo or a silicide.", "In all 26 whole reactions that were checked against tabulated enthalpies (of metal halides, carbonyls and RuO₄), all four methods put the way from the gaseous precursor to the film too far uphill, by a mean 1.6 to 1.9 eV a molecule (47% to 57% of the mean size). Their spread doesn't show this error, and how it's shared among the steps is unknown.", "A random 162 steps were searched again on PET-MAD alone, about three times as hard and from another seed. In rev-vdW-DF2 its top was over 0.1 eV lower (about 14% of a typical barrier) in 24, and that much higher in 11. Only 10 of the lower ones were converged saddles that lead to the products, and those were at most 0.5 eV lower.", "As a test of the program alone, VASP made r²SCAN+rVV10 single points on the same structures for 1099 steps of smaller fragments without spin. Its barriers differed from our DFT code's by a mean 0.004 eV (0.6% of their mean size), and by at most 0.03."], "outcome": "The top is a saddle that was converged on DFT's forces, with a negative curvature along its mode. DFT relaxations from its two sides gave the structures before and after it. Those could stop at 0.05 eV/Å, so either may be a shelf and no true minimum.", "top_above_the_reactants_eV": {"rev-vdW-DF2": 0.23, "r²SCAN+rVV10": 0.32, "optB88-vdW": 0.22, "RPBE": 0.13, "range": "0.19 eV, 84% of their mean size (0.10 eV without RPBE)"}, "reaction_energy_eV": {"rev-vdW-DF2": -1.82, "r²SCAN+rVV10": -2.04, "optB88-vdW": -1.71, "RPBE": -1.69, "range": "0.35 eV, 19% of their mean size (0.33 eV without RPBE)", "signs": "agree"}, "rates": {"about": "By transition-state theory, at kT/h over the highest in free energy of the top and the two sides, with no tunnelling, diffusion or count of equivalent paths. Where two fragments meet, a constant is per site, and is to be multiplied by both coverages. The adsorbate's atoms vibrate harmonically on a rigid slab, with imaginary modes and those under 50 cm⁻¹ raised to that, which understates the entropy of what is loosely bound.", "°C": [200, 300, 400], "forward": {"rev-vdW-DF2_zero_point_change_to_the_top_eV": -0.02, "rev-vdW-DF2_prefactor_over_the_top_at_300_°C_per_s": "6.9e+12", "log10_rate_constant_per_s": {"rev-vdW-DF2": [10.5, 10.9, 11.3], "r²SCAN+rVV10": [9.6, 10.2, 10.6], "optB88-vdW": [10.7, 11.1, 11.4], "RPBE": [11.6, 11.9, 12.0], "range": [2.0, 1.7, 1.4], "range_without_RPBE": [1.1, 0.9, 0.8]}}, "backward": {"rev-vdW-DF2_zero_point_change_to_the_top_eV": -0.09, "rev-vdW-DF2_prefactor_over_the_top_at_300_°C_per_s": "1.3e+14", "log10_rate_constant_per_s": {"rev-vdW-DF2": [-7.0, -3.2, -0.6], "r²SCAN+rVV10": [-10.2, -5.9, -2.8], "optB88-vdW": [-5.6, -2.1, 0.4], "RPBE": [-4.4, -1.1, 1.3], "range": [5.8, 4.8, 4.1], "range_without_RPBE": [4.6, 3.8, 3.2]}}}, "in_rev-vdW-DF2": {"apart": {"Ni(CH3N(CH3)CHCH(CH3)O)(dmap)*": "Ni to 1 Ni and 3 Si; O to 1 Si (×2); C to 1 Si", "Ni(dmap)*": "Ni to 2 Ni and 3 Si; O to 1 Si", "CH3N(CH3)CHCH(CH3)O*": "O to 1 Si; C to 1 Si; N to 1 Si"}, "along_the_path": {"before": {"eV_against_the_top_on_the_structures_mesh": -0.23, "parting_Ni1–O27_Å": 2.17, "bonded": "Ni to 1 Ni and 3 Si; O to 1 Si (×2); C to 1 Si"}, "top": {"eV_against_the_top_on_the_structures_mesh": 0.0, "parting_Ni1–O27_Å": 2.97, "bonded": "Ni to 1 Ni and 3 Si; O to 1 Si (×2); C to 1 Si"}, "after": {"eV_against_the_top_on_the_structures_mesh": -0.08, "parting_Ni1–O27_Å": 3.21, "bonded": "Ni to 3 Si; O to 1 Si; O to 1 Ni and 1 Si; C to 1 Si"}}, "at_the_top": {"bonds_to_the_slab_Å": {"Ni1–Si(s)": [2.21, 2.21, 2.38], "Ni1–Ni(s)": [2.77], "O8–Si(s)": [1.67], "O27–Si(s)": [1.79], "C28–Si(s)": [1.96]}, "own_bonds_Å": {"C2–C6": 1.53, "C6–O8": 1.42, "C6–C9": 1.53, "Ni1–N12": 2.07, "C9–N12": 1.49, "N12–C13": 1.48, "N12–C17": 1.49, "C21–C25": 1.52, "C25–O27": 1.45, "C25–C28": 1.55, "C28–N30": 1.45, "N30–C31": 1.45, "N30–C35": 1.45}, "bader_charge_e": -2.29, "bader_charges_e": {"Ni1": -0.25, "C2": 0.01, "C6": 0.54, "O8": -1.36, "C9": 0.28, "N12": -0.93, "C13": 0.29, "C17": 0.27, "C21": 0.03, "C25": 0.47, "O27": -1.25, "C28": -0.23, "N30": -1.0, "C31": 0.35, "C35": 0.34}, "work_function_eV": {"clean": 4.92, "with_it": 3.53}, "d_band_centre_of_the_bonded_atoms_when_clean_eV": -1.9, "largest_move_of_a_slab_atom_Å": 0.54, "wavenumbers_cm-1": "8 50 59 61 77 95 105 114 123 142 144 150 167 191 191 201 215 219 227 243 246 252 254 275 284 291 317 319 370 379 429 451 460 481 498 508 513 565 643 812 832 837 867 884 893 933 972 1002 1011 1019 1031 1049 1065 1068 1079 1084 1086 1120 1126 1129 1160 1165 1184 1213 1274 1279 1282 1294 1299 1331 1339 1350 1351 1367 1390 1392 1399 1416 1418 1421 1424 1428 1431 1433 1433 1439 1441 1442 1448 1453 1460 2782 2806 2866 2883 2889 2890 2905 2908 2928 2936 2937 2942 2951 2989 2995 3003 3004 3005 3007 3009 3021 3046 3057", "structure_Å": "Ni1 0.00 0.00 1.07; C2 4.38 -1.78 3.11; H3 5.34 -1.29 2.91; H4 4.36 -2.11 4.16; H5 4.31 -2.68 2.47; C6 3.23 -0.82 2.83; H7 3.29 0.01 3.56; O8 3.34 -0.20 1.56; C9 1.90 -1.55 2.99; H10 1.84 -2.35 2.23; H11 1.91 -2.04 3.99; N12 0.64 -0.76 2.89; C13 0.67 0.38 3.83; H14 -0.32 0.85 3.88; H15 0.95 0.04 4.85; H16 1.39 1.13 3.49; C17 -0.46 -1.69 3.27; H18 -1.43 -1.21 3.12; H19 -0.35 -2.00 4.32; H20 -0.42 -2.58 2.62; C21 -3.69 0.46 3.71; H22 -3.19 -0.40 4.16; H23 -3.74 1.27 4.46; H24 -4.72 0.17 3.45; C25 -2.97 0.95 2.46; H26 -1.93 1.23 2.70; O27 -2.93 -0.14 1.51; C28 -3.65 2.20 1.86; H29 -4.74 2.03 1.90; N30 -3.40 3.47 2.51; C31 -4.46 4.03 3.33; H32 -4.51 3.58 4.35; H33 -4.31 5.11 3.44; H34 -5.44 3.88 2.83; C35 -2.08 3.74 3.01; H36 -1.32 3.37 2.30; H37 -1.93 4.83 3.11; H38 -1.88 3.28 4.01; Si(s) -2.09 -0.02 -0.06; Ni(s) -0.98 2.08 -0.46; Si(s) 1.15 1.20 -0.39; Si(s) 0.49 -1.64 -0.32; Si(s) 3.68 -0.78 0.02; Si(s) -3.25 2.24 -0.06"}}, "notes": ["Whatever has over nine atoms other than H is in a wider cell than the rest. Each energy is taken against its own cell's clean slab."], "doubts": ["Some of these results are doubtful; see the notes after them."], "notes_on_the_results": {"doubts": ["On a rigid slab the saddle has no imaginary mode, so its lowest one is left out of the rates."]}, "run_times": ["a search for a fragment's poses with the learned potential PET-MAD (158 atoms): 2,989 s on 16 vCPUs (Intel Xeon).", "a search for a step's saddles with the learned potential PET-MAD (158 atoms): 1,741 s on 16 vCPUs (AMD EPYC).", "rev-vdW-DF2 search for a saddle and its ends in our DFT code, with the learned potential PET-MAD choosing the steps (158 atoms): 1,045 s on 16 vCPUs (Intel Xeon).", "rev-vdW-DF2 relaxation of a slab in our DFT code (120 atoms): 55 s on 16 vCPUs (AMD EPYC).", "rev-vdW-DF2 single point on a slab in our DFT code, with a search for lower electronic states, 3 runs (120 to 158 atoms): 33 to 783 s each on 16 vCPUs (AMD EPYC).", "r²SCAN+rVV10 single point on a slab in our DFT code, with a search for lower electronic states, 2 runs (120 to 158 atoms): 311 to 370 s each on 16 vCPUs (AMD EPYC).", "optB88-vdW single point on a slab in our DFT code, with a search for lower electronic states, 2 runs (120 to 158 atoms): 115 to 177 s each on 16 vCPUs (AMD EPYC).", "RPBE single point on a slab in our DFT code, with a search for lower electronic states, 2 runs (120 to 158 atoms): 73 to 116 s each on 16 vCPUs (AMD EPYC, Intel Xeon).", "searches for saddles and their ends with a learned potential, and not DFT (158 atoms): 33 s on one shared H100.", "rev-vdW-DF2 force constants of an adsorbate by finite differences in our DFT code, 7 runs (158 atoms): 800 to 1,387 s each on 16 vCPUs (AMD EPYC, Intel Xeon)."]}